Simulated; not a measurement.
{"formula": "YNiPuO6", "space_group": "P-31c", "property": "effective masses", "method": {"name": "r²SCAN+U without spin–orbit coupling or phonons, as the bare bands' conductivity masses, averaged over each edge's carriers at 300 K", "program": "The DFT code and BoltzTraP2 26.3.1"}, "notes": ["A carrier's mass is the harmonic mean over directions.", "The distance to the next band is the least at one k-point, among the states within 0.1 eV of the edge.", "The moments are held in their order, which a real crystal may have lost at 300 K. Another order, even of nearly the same energy, can halve or double a heavy mass.", "Values are capped at 50 mₑ. A heavier mass is only rough, and the interpolation's noise can make it far too light.", "These masses can depend strongly on the U, and with the same U two codes differed by a quarter in one of our tests. Real carriers in such a crystal may hop as small polarons, which are left out.", "In reality an actinide's 5f bands are much changed by spin–orbit coupling and by correlation, which are left out, so the figures for any edge that is made of them are only a rough guide.", "The remaining notes are on the crystal's structure and ground state.", "A partly filled 5f shell has several states in r²SCAN, and a calculation can end in one that is up to 0.1 eV per atom above the lowest, with another gap and another ranking of the magnetic orders.", "r²SCAN puts the filled 5f levels of plutonium too high and the empty ones too low, so the real gap may be much wider than r²SCAN's, as it was by 1.5 to 2 eV in our tests of three dioxides.", "With spin–orbit coupling a gap in r²SCAN+U is usually too narrow, so it needn't be nearer the real one than the gap without.", "r²SCAN+U can choose the wrong magnetic order, or give one to a crystal that really has none."], "caution": "Some of these results are doubtful; see the notes after them.", "structure": {"cell": {"a": 5.216, "c": 9.933}, "sites": [["Y", "2b", 0, 0, 0], ["Ni", "2c", "1/3", "2/3", 0.25], ["Pu", "2d", "2/3", "1/3", 0.25], ["O", "12i", 0.0087, 0.3548, 0.6374]], "relaxed_in": "r²SCAN+U (U = 2.4 eV on Ni)", "starting_structure": "a calculated one from the Alexandria database"}, "values": {"electron_mass_mₑ": 24, "electron_masses_by_direction_mₑ": {"in the ab plane": 19, "along c": "over 50"}, "electron_density_of_states_mass_mₑ": 10, "effective_density_of_conduction_states_at_300_K_per_cm3": 8e+20, "conduction_bottom_at": "Γ", "distance_to_the_next_conduction_band_of_its_spin_eV": 0.03, "hole_mass_mₑ": 14, "hole_masses_by_direction_mₑ": {"in the ab plane": 9.6, "along c": "over 50"}, "hole_density_of_states_mass_mₑ": 16, "effective_density_of_valence_states_at_300_K_per_cm3": 1.6e+21, "valence_top_at": "M", "distance_to_the_next_valence_band_of_its_spin_eV": 0.09}, "ground_state": {"method": "r²SCAN+U", "program": "dft", "energy_above_hull_meV_per_atom": 70, "magnetic_order": "antiferromagnetic"}, "notes_on_the_results": {"notes": ["Electrons, whose edge lies at Γ: 19.3 mₑ in the ab plane and 51 along c, with a harmonic mean of 24.4. Their density-of-states mass, with all bands and valleys, is 10.0 mₑ. At the edge's own wavevector, the next band of its spin lies 0.12 eV higher. Among the states within 0.1 eV of the edge, that vertical distance falls to about 0.03 eV.", "Holes, whose edge lies at M: 9.59 mₑ in the ab plane and 120 along c, with a harmonic mean of 13.8. Their density-of-states mass, with all bands and valleys, is 16.1 mₑ. At the edge's own wavevector, the next band of its spin lies 0.26 eV lower. Among the states within 0.1 eV of the edge, that vertical distance falls to about 0.09 eV.", "HSE06 puts the conduction bottom at M, so the electrons' masses may differ from these.", "The gap of these bands, 1.57 eV, is well under HSE06's, 2.68, so their edges may be other states than the real ones, or have other shapes.", "The remaining notes are on the crystal's structure and ground state.", "The ground state's moments on plutonium are the spins alone, without the orbital moments that spin–orbit coupling brings. The real moments on plutonium, and their order, may be quite different, or they may vanish."], "on_the_method": {"known_error": "We have no test on magnets or on bands as narrow as its electrons' and holes', whose masses depend strongly on the functional and the U, and whose real carriers often hop as small polarons."}}, "run_times": {"this_property": ["r²SCAN+U single point with band energies, 4 runs (18 atoms, 196 k-points, spin-polarised): from 22 s (bands at 40 k-points) to 3.4 min (bands at 320 k-points) on 16 vCPUs, summing to 8.5 min.", "BoltzTraP2, band interpolation and Boltzmann transport (18 atoms, 24 bands, 43 irreducible k-points): 8 s on 4 vCPUs (AMD EPYC).", "Together these used 2.3 vCPU-hours."]}}